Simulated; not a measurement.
{"formula": "Na6BaI8", "space_group": "Fm-3m", "property": "refractive index and optical absorption", "method": {"name": "r²SCAN with spin–orbit coupling, by independent particles, with the shift that would give HSE06's gap without the coupling, and without excitons, local fields or phonons", "program": "dft", "known_error": "In our tests it missed 15 measured gaps of compounds of Tl, Pb or Bi by 0.4 eV on average, mostly too low, and eight refractive indices were 4% too high."}, "notes": ["Each transition is smeared by 0.1 eV, which limits how well an onset is placed.", "The onsets rest on HSE06's gap, which is too narrow in such halides, and leave out excitons, which lower a real edge and so take back part of that error. In our tests on five, that gap lay from 1.5 eV under the measured edge of absorption to 0.3 above it.", "The remaining notes are on the crystal's structure and ground state.", "The gap of a halide in r²SCAN+rVV10 is typically 25 to 35% too narrow, by our tests.", "With spin–orbit coupling a gap in r²SCAN+rVV10 is usually too narrow, so it needn't be nearer the real one than the gap without."], "structure": {"cell": {"a": 12.936}, "sites": [["Na", "24d", 0, 0.25, 0.25], ["Ba", "4a", 0, 0, 0], ["I", "8c", 0.25, 0.25, 0.25], ["I", "24e", 0.2614, 0, 0]], "relaxed_in": "r²SCAN+rVV10", "starting_structure": "a calculated one from the Alexandria database"}, "values": {"refractive_index_at_long_wavelengths": 1.87, "electronic_permittivity": 3.5, "refractive_index_at_589_nm": 1.93, "abbe_number": 23, "onset_of_direct_absorption_at_1_per_μm_eV": 4.36, "onset_above_band_gap_eV": 0.04, "onset_of_direct_absorption_at_10_per_μm_eV": 5.06, "direct_absorption_at_589_nm_per_μm": 0, "efficiency_of_an_ideal_solar_cell_0.5_μm_thick_by_direct_absorption_percent": 0.0}, "ground_state": {"method": "r²SCAN+rVV10", "program": "dft", "energy_above_hull_meV_per_atom": 37, "magnetic_order": "none"}, "notes_on_the_results": {"notes": ["Every transition is moved up by 0.26 eV, which without the coupling would make the least direct gap 4.64 eV, as in HSE06. The coupling narrows r²SCAN's least direct gap by 0.33 eV, to 4.06 eV, which the shift makes 4.32 eV. It narrows r²SCAN's band gap by 0.33 eV, and the same change turns the 4.64 eV in HSE06 into 4.32 eV.", "Up to 11 eV, the mean ε₂, smoothed by 0.1 eV, has a peak of 6.8 at 7.3 eV.", "Without the coupling, by the same functional and shift, absorption would reach 1 per μm at 4.66 eV, which is 0.02 eV above its band gap of 4.64 eV; the index at 589 nm would be 1.92; the Abbe number would be 23.4; a film's efficiency would be 0.0%."]}, "run_times": {"this_property": ["r²SCAN single point, 2 runs (15 atoms): 6 s (16 k-points) and 11 s (4×4×4 k-mesh) on 4 vCPUs (Intel Xeon).", "r²SCAN single point with band energies, 2 runs (15 atoms, 16 k-points): 7 s (bands at 2 k-points) and 17 s (bands at 22 k-points) on 4 vCPUs (Intel Xeon).", "HSE06 single point with band energies (15 atoms, 2×2×2 k-mesh, bands at 1 k-point): 19 s on 16 vCPUs (AMD EPYC).", "r²SCAN+SOC single point with band energies (15 atoms, 16 k-points, with a search for the band edges over many further k-points): 12 s on 16 vCPUs (Intel Xeon).", "r²SCAN+SOC single point with independent-particle optics (15 atoms, 3×3×3 k-mesh, 15×15×15 k-mesh for the optics, 394 bands): 14 min on 16 vCPUs (Intel Xeon).", "r²SCAN single point with independent-particle optics (15 atoms, 3×3×3 k-mesh, 15×15×15 k-mesh for the optics, 197 bands): 90 s on 16 vCPUs (Intel Xeon).", "r²SCAN single point with independent-particle optics (15 atoms, 3×3×3 k-mesh, 197 bands, k·p interpolation between the k-points): 57 s on 4 vCPUs (Intel Xeon).", "Together these used 4.5 vCPU-hours."]}}